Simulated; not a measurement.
{"material": "amorphous Sc₂Sn₂O₇ on Si", "family": "amorphous insulators on silicon, germanium and other cubic channels", "design": {"channel": "Si", "host": "Sc", "guest": "Sn", "share": 0.5, "nitrogen": 0}, "what": "one periodic stack of amorphous Sc₂Sn₂O₇ and Si(001), with two interfaces", "formula": "Sc22Sn22O93Si88", "method": "A stack is periodic, with two abrupt interfaces on Si(001), and has no native oxide, interlayer, hydrogen or fixed charge. The insulator has just enough extra anions to take the electrons of the faces' cut bonds. The insulator was melted and quenched between the faces by the learned potential PET-MAD, with every mass set to 25 u, under restraints that keep the channel whole, its back bonds free of anions, the anions apart and the film unpolarised. Then r²SCAN relaxed it for up to about eight steps at one k-point, with the channel's inner planes held, and lined up the two sides by the potentials at their atoms. The insulator's edges are medians over 6 cells of the glass alone, which PET-MAD quenched and r²SCAN relaxed. They are from PBE0 with 1/ε∞ of exact exchange, in one snapshot of PET-MAD's zero-point and 300 K vibrations. The channel's edges are HSE06's at r²SCAN's lattice, with the valence edge raised as spin–orbit coupling raises r²SCAN's. The code is our DFT code, but for the channel's lattice and spin–orbit shift and the glass's ε∞, which are VASP's.", "check_against_measurements": {"summary": "This method failed its check, against internal photoemission from one group on 12 channels and photoemission from seven groups on silicon. Between channels, a change in the insulator's conduction edge over the channel's valence edge was 0.68 eV off (root mean square), where 0.5 was allowed and predicting no change gives 0.70. A change of insulator was 0.69 eV off for electrons, against 0.64, and 0.87 for holes, against 0.92. Without silica, both were about twice as far off as predicting no change. Against internal photoemission, the conduction edges of insulators other than silica lay 0.5 eV too low on silicon, on average, and 0.5 eV too high on germanium. Barriers for holes were 0.7 eV too high on average, and Al₂O₃'s and HfO₂'s on silicon 0.9 to 2.3 eV too high. Nine of the alloy channels weren't compared, SiGe among them. The channel's gap, which the barrier for electrons subtracts, is unchecked, as are the density, the permittivity and the bonds.", "properties": {}}, "caveats": ["The potential feels no long-range field, and it sets where the ions near the interface end up, and so the interface's dipole. Melting eight pairs again in r²SCAN moved their mean barriers by up to 0.7 eV, and the standard errors leave that out.", "A stack has a gap if r²SCAN gives it over 0.3 eV at its one k-point. The others are averaged in, and the mean is unsound if they are the majority.", "By our own rule, a cell is partly crystallised if its cations' strongest Bragg peak is over half a perfect crystal's. Glassy ones have 0.15 to 0.4 of it, and some lie between.", "The hybrid's gaps of these glasses can miss those of real films by about 2 eV either way. Silica's is 9.9 eV against a measured 8.9 (Afanas'ev and Stesmans, 2000)."], "against_photoemission": "This very pair wasn't compared. In the check's LaScO₃ on Si, the insulator's conduction edge over the channel's valence edge is 0.18 eV below one group's measured value, and the barrier for holes is within 0.1 eV of what follows from that group's gap of the insulator. In the check's Sc₂O₃ on Si, the insulator's conduction edge over the channel's valence edge is 0.33 eV below one group's measured value, and the barrier for holes is 0.51 eV above what follows from that group's gap of the insulator. This design may miss by another amount.", "this_stack": {"electron_barrier_ev": null, "hole_barrier_ev": null, "r2scan_gap_at_one_k_point_ev": 0.034}, "mean_of_all_stacks": {"electron_barrier_ev": null, "hole_barrier_ev": null, "percent_with_a_gap": 40.0}, "partly_crystallised": false, "strongest_bragg_peak_of_the_cations": 0.34, "mean_atom_of_the_channel_faces": {"bonds_to_insulator_anions": 2.125, "bonds_to_insulator_cations": 0.0, "bonds_along_the_face": 0.0, "share_with_under_four_bonds": 0.0}, "largest_force_left_ev_angstrom": 0.057, "quench_ps": 13.8, "structure_from_learned_potential": {"lattice_angstrom": [[10.88, 0.0, 0.0], [0.0, 10.88, 0.0], [0.0, 0.0, 32.491]], "sites_fractional": [["Si", 0.0012, 0.0231, 0.4186], ["Si", 0.219, 0.2216, 0.4242], ["Si", 0.9725, 0.4868, 0.4217], ["Si", 0.2677, 0.7722, 0.4231], ["Si", 0.4791, 0.9743, 0.4144], ["Si", 0.7761, 0.2664, 0.42], ["Si", 0.5156, 0.5108, 0.4231], ["Si", 0.7102, 0.7342, 0.4214], ["Si", 0.1213, 0.3751, 0.3807], ["Si", 0.3652, 0.1239, 0.3782], ["Si", 0.1201, 0.8757, 0.38], ["Si", 0.371, 0.6214, 0.3804], ["Si", 0.6237, 0.3714, 0.3794], ["Si", 0.8749, 0.1309, 0.3729], ["Si", 0.6174, 0.8679, 0.3726], ["Si", 0.8664, 0.6299, 0.38], ["Si", 0.0034, 0.2547, 0.3342], ["Si", 0.2452, 0.9971, 0.3356], ["Si", 0.9972, 0.7497, 0.3372], ["Si", 0.2476, 0.4977, 0.3373], ["Si", 0.497, 0.248, 0.3369], ["Si", 0.7483, 0.9986, 0.3347], ["Si", 0.4924, 0.7408, 0.334], ["Si", 0.7472, 0.4996, 0.3364], ["Si", 0.125, 0.125, 0.293], ["Si", 0.375, 0.375, 0.293], ["Si", 0.125, 0.625, 0.293], ["Si", 0.375, 0.875, 0.293], ["Si", 0.625, 0.125, 0.293], ["Si", 0.875, 0.375, 0.293], ["Si", 0.625, 0.625, 0.293], ["Si", 0.875, 0.875, 0.293], ["Si", 0.0, 0.0, 0.2511], ["Si", 0.25, 0.25, 0.2511], ["Si", 0.0, 0.5, 0.2511], ["Si", 0.25, 0.75, 0.2511], ["Si", 0.5, 0.0, 0.2511], ["Si", 0.75, 0.25, 0.2511], ["Si", 0.5, 0.5, 0.2511], ["Si", 0.75, 0.75, 0.2511], ["Si", 0.125, 0.375, 0.2093], ["Si", 0.375, 0.125, 0.2093], ["Si", 0.125, 0.875, 0.2093], ["Si", 0.375, 0.625, 0.2093], ["Si", 0.625, 0.375, 0.2093], ["Si", 0.875, 0.125, 0.2093], ["Si", 0.625, 0.875, 0.2093], ["Si", 0.875, 0.625, 0.2093], ["Si", 0.0, 0.25, 0.1674], ["Si", 0.25, 0.0, 0.1674], ["Si", 0.0, 0.75, 0.1674], ["Si", 0.25, 0.5, 0.1674], ["Si", 0.5, 0.25, 0.1674], ["Si", 0.75, 0.0, 0.1674], ["Si", 0.5, 0.75, 0.1674], ["Si", 0.75, 0.5, 0.1674], ["Si", 0.125, 0.125, 0.1256], ["Si", 0.375, 0.375, 0.1256], ["Si", 0.125, 0.625, 0.1256], ["Si", 0.375, 0.875, 0.1256], ["Si", 0.625, 0.125, 0.1256], ["Si", 0.875, 0.375, 0.1256], ["Si", 0.625, 0.625, 0.1256], ["Si", 0.875, 0.875, 0.1256], ["Si", 0.9977, 0.0031, 0.0829], ["Si", 0.2501, 0.2485, 0.0803], ["Si", 0.0055, 0.497, 0.0826], ["Si", 0.2556, 0.7472, 0.0821], ["Si", 0.4957, 0.0057, 0.0831], ["Si", 0.7458, 0.2528, 0.0837], ["Si", 0.5002, 0.5008, 0.0812], ["Si", 0.752, 0.75, 0.0821], ["Si", 0.1213, 0.3685, 0.0361], ["Si", 0.3739, 0.1234, 0.0377], ["Si", 0.1261, 0.8764, 0.0438], ["Si", 0.384, 0.6274, 0.036], ["Si", 0.6255, 0.3754, 0.0389], ["Si", 0.8702, 0.1304, 0.0418], ["Si", 0.6234, 0.8821, 0.0422], ["Si", 0.8908, 0.631, 0.0417], ["Si", 0.9597, 0.267, 0.9932], ["Si", 0.229, 0.9361, 0.9815], ["Si", 0.0426, 0.7296, 0.9869], ["Si", 0.2385, 0.5113, 0.9965], ["Si", 0.523, 0.2258, 0.9937], ["Si", 0.7337, 0.0206, 0.9992], ["Si", 0.4864, 0.7899, 0.9943], ["Si", 0.7744, 0.4934, 0.0007], ["O", 0.5706, 0.7992, 0.9527], ["O", 0.3608, 0.8644, 0.9819], ["O", 0.0939, 0.3516, 0.7155], ["O", 0.5738, 0.1899, 0.7529], ["O", 0.3684, 0.401, 0.5629], ["O", 0.5095, 0.1986, 0.5246], ["O", 0.1951, 0.454, 0.631], ["Sc", 0.631, 0.7852, 0.5207], ["O", 0.2378, 0.0414, 0.946], ["Sn", 0.8133, 0.5623, 0.624], ["O", 0.5364, 0.1589, 0.8322], ["Sn", 0.624, 0.5501, 0.8537], ["Sc", 0.0933, 0.6557, 0.5046], ["O", 0.9362, 0.1336, 0.7627], ["O", 0.7026, 0.9019, 0.6401], ["O", 0.132, 0.7081, 0.6812], ["Sc", 0.2833, 0.9284, 0.7981], ["O", 0.9983, 0.7795, 0.5356], ["O", 0.7146, 0.5858, 0.9681], ["Sn", 0.9673, 0.9686, 0.7467], ["O", 0.9084, 0.9788, 0.4535], ["Sc", 0.8275, 0.5335, 0.7692], ["Sn", 0.3578, 0.3418, 0.6258], ["O", 0.3974, 0.4026, 0.7759], ["O", 0.0435, 0.2607, 0.572], ["O", 0.2671, 0.7449, 0.7989], ["Sn", 0.8062, 0.0559, 0.6421], ["O", 0.6662, 0.8909, 0.8177], ["Sc", 0.8199, 0.338, 0.856], ["Sn", 0.3263, 0.3943, 0.9001], ["O", 0.4187, 0.9744, 0.7622], ["O", 0.5004, 0.618, 0.809], ["O", 0.1224, 0.8433, 0.9599], ["O", 0.7455, 0.1947, 0.4612], ["O", 0.2448, 0.1939, 0.6231], ["O", 0.3867, 0.2941, 0.6878], ["Sc", 0.5723, 0.8539, 0.8888], ["Sn", 0.1017, 0.5105, 0.843], ["Sc", 0.8266, 0.8153, 0.8385], ["Sn", 0.902, 0.8115, 0.5832], ["Sc", 0.6176, 0.7383, 0.7747], ["O", 0.7378, 0.1419, 0.5937], ["O", 0.1318, 0.8952, 0.7588], ["O", 0.9574, 0.1739, 0.653], ["O", 0.9597, 0.4675, 0.6547], ["Sc", 0.2763, 0.3378, 0.7357], ["O", 0.4574, 0.7156, 0.7369], ["Sc", 0.8851, 0.0876, 0.9092], ["Sn", 0.2353, 0.8058, 0.6443], ["O", 0.7372, 0.18, 0.6826], ["Sc", 0.761, 0.754, 0.9502], ["O", 0.9728, 0.1855, 0.952], ["O", 0.1354, 0.3699, 0.8811], ["O", 0.8832, 0.9337, 0.694], ["O", 0.4719, 0.4538, 0.4659], ["O", 0.4312, 0.7797, 0.6519], ["Sn", 0.7585, 0.7908, 0.6879], ["Sn", 0.0823, 0.1174, 0.6085], ["Sc", 0.3567, 0.7113, 0.8558], ["O", 0.2845, 0.9387, 0.6844], ["O", 0.3021, 0.4485, 0.9565], ["O", 0.1106, 0.1194, 0.4328], ["O", 0.0127, 0.5496, 0.4638], ["O", 0.5161, 0.6761, 0.8842], ["O", 0.3777, 0.8735, 0.4312], ["Sn", 0.3509, 0.5842, 0.5758], ["O", 0.7588, 0.4758, 0.8861], ["Sc", 0.5622, 0.8018, 0.6093], ["O", 0.2773, 0.2662, 0.4664], ["O", 0.9391, 0.9825, 0.603], ["O", 0.9485, 0.7209, 0.9465], ["Sn", 0.1076, 0.5292, 0.6907], ["O", 0.1362, 0.6133, 0.9816], ["Sc", 0.5517, 0.1975, 0.6904], ["O", 0.3119, 0.21, 0.8829], ["O", 0.7346, 0.1922, 0.8903], ["Sn", 0.4503, 0.8798, 0.7076], ["Sn", 0.319, 0.9997, 0.8922], ["Sc", 0.5395, 0.3135, 0.797], ["O", 0.5683, 0.0176, 0.4498], ["O", 0.6153, 0.6215, 0.4329], ["O", 0.9162, 0.8267, 0.782], ["O", 0.4794, 0.9648, 0.592], ["O", 0.944, 0.9277, 0.8784], ["O", 0.7227, 0.4205, 0.6491], ["Sn", 0.1421, 0.2057, 0.85], ["Sn", 0.5506, 0.2015, 0.8932], ["O", 0.4201, 0.8976, 0.8454], ["Sn", 0.0815, 0.7171, 0.779], ["O", 0.8676, 0.3845, 0.9832], ["O", 0.1932, 0.9667, 0.6113], ["O", 0.6601, 0.6623, 0.6487], ["O", 0.6599, 0.9622, 0.5298], ["Sc", 0.0589, 0.8044, 0.8993], ["O", 0.8476, 0.3791, 0.7355], ["O", 0.2777, 0.5139, 0.7151], ["O", 0.2409, 0.8235, 0.8894], ["O", 0.7949, 0.9601, 0.9578], ["O", 0.988, 0.6046, 0.7399], ["O", 0.4884, 0.2057, 0.6198], ["O", 0.7396, 0.7832, 0.8916], ["O", 0.734, 0.7447, 0.5702], ["O", 0.7353, 0.6544, 0.731], ["O", 0.6925, 0.4077, 0.8101], ["Sc", 0.4061, 0.3268, 0.5046], ["O", 0.175, 0.5326, 0.5432], ["O", 0.4978, 0.3852, 0.8707], ["O", 0.6328, 0.1251, 0.9844], ["O", 0.499, 0.0266, 0.9079], ["O", 0.7226, 0.8022, 0.4661], ["O", 0.9185, 0.5334, 0.5748], ["O", 0.2722, 0.5517, 0.8697], ["O", 0.7476, 0.6517, 0.8147], ["Sc", 0.0014, 0.3013, 0.7662], ["O", 0.6359, 0.878, 0.7288], ["Sn", 0.073, 0.436, 0.5843], ["Sc", 0.3649, 0.0503, 0.6337], ["Sc", 0.5724, 0.0339, 0.7888], ["Sn", 0.5495, 0.5316, 0.6818], ["O", 0.9497, 0.4277, 0.8151], ["O", 0.1678, 0.2619, 0.7922], ["Sc", 0.3551, 0.5862, 0.7678], ["Sn", 0.8587, 0.3206, 0.6779], ["O", 0.2014, 0.0326, 0.8433], ["O", 0.2165, 0.725, 0.4663], ["O", 0.4868, 0.273, 0.9468], ["O", 0.5006, 0.0346, 0.6782], ["O", 0.4927, 0.6983, 0.5576], ["O", 0.03, 0.6864, 0.8442], ["O", 0.8923, 0.7256, 0.6398], ["O", 0.235, 0.7123, 0.593], ["Sc", 0.734, 0.0172, 0.4742], ["O", 0.9622, 0.1944, 0.8614], ["Sn", 0.5797, 0.1046, 0.5689], ["O", 0.1693, 0.542, 0.7877], ["O", 0.442, 0.5125, 0.6284], ["O", 0.8718, 0.3782, 0.4299]]}, "structure_after_r2scan": {"lattice_angstrom": [[10.88, 0.0, 0.0], [0.0, 10.88, 0.0], [0.0, 0.0, 32.491]], "sites_fractional": [["Si", 0.0024, 0.0242, 0.4198], ["Si", 0.222, 0.2197, 0.4245], ["Si", 0.9742, 0.4854, 0.422], ["Si", 0.2699, 0.7731, 0.423], ["Si", 0.4805, 0.9745, 0.4147], ["Si", 0.7771, 0.2666, 0.4209], ["Si", 0.5176, 0.5098, 0.4244], ["Si", 0.7107, 0.734, 0.4225], ["Si", 0.1235, 0.3744, 0.3812], ["Si", 0.3668, 0.124, 0.3781], ["Si", 0.12, 0.8759, 0.38], ["Si", 0.3722, 0.6202, 0.3807], ["Si", 0.6244, 0.3713, 0.3795], ["Si", 0.8746, 0.1305, 0.3733], ["Si", 0.62, 0.8677, 0.3731], ["Si", 0.8673, 0.6303, 0.3807], ["Si", 0.0039, 0.2546, 0.335], ["Si", 0.2455, 0.9974, 0.3361], ["Si", 0.9974, 0.7497, 0.3374], ["Si", 0.2481, 0.4975, 0.3374], ["Si", 0.4976, 0.2483, 0.3369], ["Si", 0.7488, 0.9986, 0.3349], ["Si", 0.4935, 0.7411, 0.3348], ["Si", 0.7478, 0.5001, 0.3371], ["Si", 0.125, 0.125, 0.293], ["Si", 0.375, 0.375, 0.293], ["Si", 0.125, 0.625, 0.293], ["Si", 0.375, 0.875, 0.293], ["Si", 0.625, 0.125, 0.293], ["Si", 0.875, 0.375, 0.293], ["Si", 0.625, 0.625, 0.293], ["Si", 0.875, 0.875, 0.293], ["Si", 0.0, 0.0, 0.2511], ["Si", 0.25, 0.25, 0.2511], ["Si", 0.0, 0.5, 0.2511], ["Si", 0.25, 0.75, 0.2511], ["Si", 0.5, 0.0, 0.2511], ["Si", 0.75, 0.25, 0.2511], ["Si", 0.5, 0.5, 0.2511], ["Si", 0.75, 0.75, 0.2511], ["Si", 0.125, 0.375, 0.2093], ["Si", 0.375, 0.125, 0.2093], ["Si", 0.125, 0.875, 0.2093], ["Si", 0.375, 0.625, 0.2093], ["Si", 0.625, 0.375, 0.2093], ["Si", 0.875, 0.125, 0.2093], ["Si", 0.625, 0.875, 0.2093], ["Si", 0.875, 0.625, 0.2093], ["Si", 0.0, 0.25, 0.1674], ["Si", 0.25, 0.0, 0.1674], ["Si", 0.0, 0.75, 0.1674], ["Si", 0.25, 0.5, 0.1674], ["Si", 0.5, 0.25, 0.1674], ["Si", 0.75, 0.0, 0.1674], ["Si", 0.5, 0.75, 0.1674], ["Si", 0.75, 0.5, 0.1674], ["Si", 0.125, 0.125, 0.1256], ["Si", 0.375, 0.375, 0.1256], ["Si", 0.125, 0.625, 0.1256], ["Si", 0.375, 0.875, 0.1256], ["Si", 0.625, 0.125, 0.1256], ["Si", 0.875, 0.375, 0.1256], ["Si", 0.625, 0.625, 0.1256], ["Si", 0.875, 0.875, 0.1256], ["Si", 0.998, 0.0031, 0.0839], ["Si", 0.2494, 0.2476, 0.0807], ["Si", 0.007, 0.4961, 0.0832], ["Si", 0.2583, 0.7455, 0.0832], ["Si", 0.4962, 0.0035, 0.0833], ["Si", 0.7458, 0.2518, 0.0839], ["Si", 0.5018, 0.4988, 0.0817], ["Si", 0.7545, 0.748, 0.0829], ["Si", 0.1224, 0.3683, 0.0369], ["Si", 0.3699, 0.1191, 0.0378], ["Si", 0.1284, 0.876, 0.0464], ["Si", 0.3863, 0.6264, 0.0373], ["Si", 0.6254, 0.374, 0.0389], ["Si", 0.872, 0.1292, 0.0428], ["Si", 0.6269, 0.8797, 0.0435], ["Si", 0.8926, 0.6298, 0.0424], ["Si", 0.9627, 0.2662, 0.9958], ["Si", 0.2338, 0.9375, 0.9854], ["Si", 0.0468, 0.733, 0.9912], ["Si", 0.2408, 0.5118, 0.999], ["Si", 0.5233, 0.2232, 0.9951], ["Si", 0.7351, 0.0199, 0.0011], ["Si", 0.4895, 0.7873, 0.9971], ["Si", 0.7765, 0.4901, 0.0026], ["O", 0.574, 0.795, 0.9554], ["O", 0.3651, 0.8632, 0.9844], ["O", 0.1115, 0.345, 0.7202], ["O", 0.5854, 0.1952, 0.7523], ["O", 0.3698, 0.3949, 0.5626], ["O", 0.5116, 0.1917, 0.529], ["O", 0.1928, 0.446, 0.6335], ["Sc", 0.6358, 0.7846, 0.5224], ["O", 0.2461, 0.041, 0.9487], ["Sn", 0.8135, 0.537, 0.6332], ["O", 0.562, 0.1493, 0.8321], ["Sn", 0.6383, 0.5404, 0.8574], ["Sc", 0.0985, 0.6534, 0.504], ["O", 0.9627, 0.1189, 0.7648], ["O", 0.7054, 0.89, 0.6472], ["O", 0.1353, 0.6994, 0.6812], ["Sc", 0.3043, 0.9164, 0.8027], ["O", 0.9997, 0.766, 0.5373], ["O", 0.7166, 0.5811, 0.9692], ["Sn", 0.9917, 0.9527, 0.7489], ["O", 0.9098, 0.9804, 0.4548], ["Sc", 0.8406, 0.5236, 0.7736], ["Sn", 0.3602, 0.3376, 0.6258], ["O", 0.4106, 0.3977, 0.7783], ["O", 0.052, 0.2544, 0.5729], ["O", 0.2784, 0.7333, 0.8072], ["Sn", 0.8179, 0.0384, 0.6457], ["O", 0.6796, 0.8861, 0.8192], ["Sc", 0.8346, 0.3299, 0.8601], ["Sn", 0.3436, 0.3771, 0.9058], ["O", 0.4358, 0.9759, 0.7669], ["O", 0.5176, 0.606, 0.8124], ["O", 0.1243, 0.8473, 0.963], ["O", 0.7444, 0.1962, 0.4622], ["O", 0.2499, 0.1887, 0.6264], ["O", 0.3999, 0.3008, 0.688], ["Sc", 0.5821, 0.8456, 0.8923], ["Sn", 0.1203, 0.4939, 0.8474], ["Sc", 0.8363, 0.8123, 0.8423], ["Sn", 0.9117, 0.7869, 0.5875], ["Sc", 0.6295, 0.7329, 0.7796], ["O", 0.741, 0.1261, 0.5991], ["O", 0.1545, 0.8768, 0.7619], ["O", 0.9683, 0.161, 0.6557], ["O", 0.9592, 0.4577, 0.665], ["Sc", 0.2934, 0.3357, 0.7372], ["O", 0.4607, 0.7245, 0.7459], ["Sc", 0.8955, 0.0784, 0.9133], ["Sn", 0.2443, 0.7982, 0.6471], ["O", 0.7515, 0.1547, 0.6889], ["Sc", 0.7673, 0.7491, 0.9543], ["O", 0.9802, 0.183, 0.9548], ["O", 0.1502, 0.3547, 0.8864], ["O", 0.8983, 0.9168, 0.6982], ["O", 0.4762, 0.4508, 0.4674], ["O", 0.4497, 0.7543, 0.6606], ["Sn", 0.7716, 0.7768, 0.6918], ["Sn", 0.0883, 0.1089, 0.6091], ["Sc", 0.3654, 0.699, 0.8634], ["O", 0.3007, 0.9274, 0.687], ["O", 0.3079, 0.4464, 0.9599], ["O", 0.1116, 0.1201, 0.4336], ["O", 0.0163, 0.5459, 0.4644], ["O", 0.5305, 0.6643, 0.8879], ["O", 0.3787, 0.8744, 0.4311], ["Sn", 0.358, 0.5801, 0.5738], ["O", 0.7721, 0.4671, 0.89], ["Sc", 0.5766, 0.7888, 0.6126], ["O", 0.2834, 0.2618, 0.4667], ["O", 0.9469, 0.9619, 0.6067], ["O", 0.9533, 0.7197, 0.9504], ["Sn", 0.115, 0.5216, 0.6938], ["O", 0.1418, 0.6167, 0.9841], ["Sc", 0.568, 0.2045, 0.6884], ["O", 0.3288, 0.1975, 0.8844], ["O", 0.7462, 0.1851, 0.8937], ["Sn", 0.4653, 0.8807, 0.7119], ["Sn", 0.3294, 0.9884, 0.897], ["Sc", 0.5543, 0.3092, 0.7989], ["O", 0.5672, 0.0209, 0.4504], ["O", 0.6157, 0.6216, 0.4338], ["O", 0.938, 0.82, 0.7881], ["O", 0.4902, 0.9531, 0.5983], ["O", 0.9547, 0.9178, 0.8823], ["O", 0.7288, 0.388, 0.656], ["Sn", 0.1549, 0.1923, 0.854], ["Sn", 0.563, 0.1916, 0.8935], ["O", 0.4297, 0.8815, 0.8513], ["Sn", 0.0963, 0.7051, 0.7858], ["O", 0.8697, 0.3818, 0.9847], ["O", 0.2036, 0.9606, 0.6162], ["O", 0.6662, 0.6475, 0.6518], ["O", 0.6573, 0.9634, 0.5299], ["Sc", 0.068, 0.7938, 0.904], ["O", 0.8623, 0.3632, 0.7423], ["O", 0.2883, 0.5173, 0.7184], ["O", 0.2533, 0.812, 0.8968], ["O", 0.7987, 0.9594, 0.96], ["O", 0.0024, 0.5965, 0.7457], ["O", 0.4929, 0.2006, 0.621], ["O", 0.7492, 0.7799, 0.8952], ["O", 0.7352, 0.7559, 0.5726], ["O", 0.7462, 0.6471, 0.7365], ["O", 0.7087, 0.4006, 0.8138], ["Sc", 0.4128, 0.3181, 0.5051], ["O", 0.1795, 0.5351, 0.5449], ["O", 0.5116, 0.373, 0.8729], ["O", 0.6326, 0.1222, 0.9857], ["O", 0.5098, 0.0208, 0.9103], ["O", 0.7237, 0.8027, 0.4672], ["O", 0.9188, 0.5284, 0.5827], ["O", 0.2923, 0.5313, 0.8729], ["O", 0.7615, 0.6447, 0.8195], ["Sc", 0.0195, 0.2906, 0.7705], ["O", 0.648, 0.8739, 0.733], ["Sn", 0.077, 0.4309, 0.5844], ["Sc", 0.3717, 0.047, 0.6373], ["Sc", 0.6002, 0.0339, 0.7848], ["Sn", 0.5105, 0.5624, 0.6842], ["O", 0.9662, 0.4169, 0.8199], ["O", 0.1844, 0.2556, 0.7977], ["Sc", 0.3678, 0.5808, 0.7737], ["Sn", 0.8692, 0.2998, 0.6847], ["O", 0.2137, 0.0181, 0.8474], ["O", 0.2207, 0.7255, 0.4664], ["O", 0.4882, 0.2673, 0.9469], ["O", 0.5056, 0.0396, 0.6829], ["O", 0.502, 0.6926, 0.5583], ["O", 0.0486, 0.6695, 0.85], ["O", 0.894, 0.7068, 0.645], ["O", 0.2561, 0.7133, 0.5949], ["Sc", 0.7334, 0.0179, 0.4747], ["O", 0.9748, 0.1825, 0.8646], ["Sn", 0.5853, 0.0941, 0.5719], ["O", 0.1853, 0.5306, 0.7922], ["O", 0.4388, 0.51, 0.6274], ["O", 0.8734, 0.3774, 0.4306]]}, "definitions": "The barrier for holes is the channel's valence edge less the insulator's, and that for electrons is the insulator's conduction edge less the channel's. By our own rule, the glass's valence edge passes over one filled level for every 20 anions, which in oxides usually puts it 0.2 to 0.7 eV under the highest, and with nitrogen can put it further. Its conduction edge passes over up to as many empty levels that are spread over fewer than ten atoms.", "notes_on_the_results": {"why_null": "Most of this design's stacks have no gap, so charge can cross their interfaces and pin the line-up. The mean barriers are left null, as are those of each stack with no gap."}, "run_times": ["r²SCAN and HSE06 on the channel's crystal in our DFT code (8 atoms): 26 s on 16 vCPUs (Intel Xeon).", "melt, quench and vibrations of the glass with PET-MAD, 6 runs (110 atoms): 2,367 to 4,949 s each on 4 vCPUs (AMD EPYC).", "r²SCAN relaxation of the glass in our DFT code, 6 runs (110 atoms): 185 to 1,303 s each on 16 vCPUs (AMD EPYC, Intel Xeon).", "levels of the glass in our DFT code, once with HSE06 and twice with dielectric-dependent PBE0, 6 runs (110 atoms): 324 to 819 s each on 16 vCPUs (AMD EPYC, Intel Xeon).", "melt and quench of the insulator on the channel with PET-MAD, 10 runs (225 atoms): 967 to 1,393 s each on 16 vCPUs (AMD EPYC).", "r²SCAN relaxation of the stack in our DFT code, 10 runs (225 atoms): 146 to 430 s each on 16 vCPUs (AMD EPYC, Intel Xeon)."]}